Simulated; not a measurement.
{"formula": "InCr2Se4", "space_group": "Fd-3m", "property": "Bader charges", "method": {"name": "r²SCAN, with Bader's analysis of the density", "program": "our DFT code", "known_error": "In our tests on over 100 crystals, our DFT code's and VASP's mean charges of an element differed by 0.01 e in the median, and by about 0.3 e at most, in perchlorates, where our DFT code's match a calculation with all the electrons."}, "notes": ["A Bader charge is not an oxidation state: in a salt it's usually smaller, and in an alloy it also counts how the atoms share the space.", "Our own script averages the atoms' charges, and gives any maximum of the density on a bond between two like atoms of a non-metal or metalloid to those atoms.", "Electrons between the atoms, as in an electride, count as an atom's unless the density has a maximum there.", "The remaining notes are on the crystal's structure and ground state.", "Without a U, r²SCAN can turn an insulating sulfide or selenide with moments into a metal, as r²SCAN did GaV₄S₈ in our tests, though most such metals had no gap in HSE06 either.", "r²SCAN can give a metal moments that are too large, or that the real one lacks, and can choose the wrong order."], "values": {"mean_charges_e": {"In": 1.06, "Cr": 1.23, "Se": -0.88}, "mean_basin_volumes_Å3": {"In": 22.7, "Cr": 11.4, "Se": 29.4}}, "structure": {"origin_choice": 2, "cell": {"a": 10.925}, "sites": [["In", "8a", 0.125, 0.125, 0.125], ["Cr", "16d", 0.5, 0.5, 0.5], ["Se", "32e", 0.2641, 0.2641, 0.2641]], "relaxed_in": "r²SCAN", "starting_structure": "a calculated one from the Open Quantum Materials Database"}, "ground_state": {"method": "r²SCAN", "program": "our DFT code", "energy_above_hull_meV_per_atom": 12, "magnetic_order": "ferromagnetic"}, "run_times": {"this_property": ["Our DFT code, r²SCAN single point with Bader charges (14 atoms, 7×7×7 k-mesh, spin-polarised): 25 s on 16 vCPUs (AMD EPYC)."]}}